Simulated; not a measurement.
{"property": "capture of carriers at a defect's level", "host": "bixbyite Sc₂O₃", "formula": "Sc2O3", "space_group": "Ia-3", "defect": "N on a site of O", "symbol": "N_O", "level": "(+4/+3)", "method": "Every value is calculated by DFT, and not measured, in our plane-wave PAW DFT code. Each is under its method's name: the screened hybrid HSE06; DD-r²SCAN, which is r²SCAN with a share of 1/ε∞ = 0.235 of unscreened exact exchange; the middle-range hybrid HISS; or plain r²SCAN, whose gap is too narrow. The cell has 160 sites, on r²SCAN's lattice, with one mean-value k-point and smooth cutoffs centred on 510 eV (HSE06 and HISS) and 540 eV (DD-r²SCAN and r²SCAN). Each charge's start came from a search of many sites, shapes and spins in r²SCAN and HSE06, on an earlier build. HSE06 relaxed those starts. To find two states that a downhill path joins, one charge's structure is then given the other charge and relaxed. Each method relaxed both states at those spins, and followed each along the line through the minima, with closed shells kept unpolarised. Lower electronic states were searched for at both minima's structures, and not at the other points. The points take a looser SCF tolerance than the default, which moved a test's energy by under 0.2 meV. Where the carrier leaves its orbital on the defect, the difference of the two curves is extended as a straight line. Levels have Kumagai and Oba's correction (Phys. Rev. B 89, 195205), and count from that method's own band edges. The ions beyond the cell are added, as a second vibration that a point charge displaces, to the relaxation energies, Huang–Rhys factors, light, barriers and cross-sections. Cross-sections follow Alkauskas, Yan and Van de Walle (Phys. Rev. B 90, 075202), on each method's anharmonic curves. All take HSE06's electron–phonon coupling with the bands within 26 meV of the edge, uncorrected for the cell's charge, and a point charge's Sommerfeld factor at HSE06's harmonic mean mass. That analysis is by our own code. There is no spin–orbit coupling, dispersion term, vibrational entropy or narrowing of the gap by vibrations.", "lab_check": {"result": "This kind missed most of the marks that were set before it was compared with measurements. Only its levels passed. The figures are HSE06's, mostly for Si, Ge and GaN, and no gate oxide or silicon nitride was checked.", "levels": "Passed in HSE06 and DD-r²SCAN, and missed in the other two. 55 of 57 were found, and missed by 0.13 eV on average (10% of the gap), and by up to 0.67. DD-r²SCAN's missed by 0.13, HISS's by 0.18 and r²SCAN's by 0.28. Differences within a host missed by 0.14 eV, which is 90% of their mean size, though those over 0.2 eV had the right sign in 93% of pairs. The only three in oxides (Ga₂O₃ and ZnO) were all about 0.4 eV too shallow (34 to 71% of their depth). HSE06's gaps of GaN and AlN are 8% too narrow, and the other hybrids' 5 to 16% too wide. Oxides' gaps may be further off.", "relaxation_energies": "Missed. 20 were too large by 0.17 eV on average (53% of the measured mean), as an offset and not a factor, and the other hybrids' were larger still. In GaN about 0.07 eV of that comes from how the measured ones are defined. Changes within a host were good to 28%, and those over 0.1 eV had the right sign in 96% of pairs. Ten phonon energies were 37% too low, largely as they leave out the ions beyond the cell.", "light": "Missed. All 16 energies were too low, by 0.45 eV on average (17%; DD-r²SCAN's missed by 12% and HISS's by 11%) and by up to 1.3 in ZnO, though changes over 0.2 eV within a host all had the right sign. Ten widths in GaN were within 11% on average, but their order was unreliable.", "cross_sections": "Missed badly. 30 of 44 got a value. The 16 that release under three times their relaxation energy were off by a median factor of 10, and by up to 10⁵. The other 14 were off by a median factor of about 6,000, and by up to 10¹⁰ or more, nearly all too low, as were all 7 at attractive centres.", "barriers": "Missed. The cross-sections' own had a value for only 11, which missed by 0.02 eV on average, or as much as their size. Of the 16 classical barriers on the curves, 8 were under 0.1 eV, and the rest were 0.12 to 2.3 eV. So a high barrier or a small cross-section here doesn't show that the real capture is slow."}, "known_error": "A random sample, of 69 levels of 25 defects, was repeated in HSE06 in a cell about twice as large, at one k-point. In gaps over 2 eV the levels moved by 0.3% of the gap on average, the relaxation energies by 1.5% of their mean and the barriers by 5% of theirs. In narrower gaps those were 1.3%, 7% and 27%, the last mostly in a few cases. Cross-sections typically moved under twofold, but at worst by over 10⁵ (in Ge). By the later, fuller set of those repeats, about one in nine distances between the minima, and one in seven Huang–Rhys factors, moved by 10% or more. Searching 26 crossings in all coordinates changed their barriers by about 20% of their mean, and lowered 5 by over 0.1 eV. In a small cell, VASP's HSE06 repeated 172 sums of the two relaxation energies to 0.3% of their mean in the wider gaps, and to 0.5% in the narrower. In one more it ended in another electronic state, and was 55% higher. A barrier that rests on an extended curve is rough. Searching 61 defects again, with three times the random moves, found a lower state at 7 of their 183 stable charges (4%).", "definitions": "Q is the mass-weighted distance along the straight line from the higher charge's minimum (x = 0) to the lower's (x = 1). A charge's relaxation energy is its energy at the other's structure above its own minimum. Its phonon energy is from the cell's curvature along Q about that minimum, and its Huang–Rhys factor counts the phonons in its relaxation. A barrier on the curves is the least classical energy at which the two states meet, with the carrier at its band's edge. Tunnelling or a crossing off the line can make a real activation energy far lower, and a repulsive centre's field adds to it. Marcus's is (released − λ)²/4λ, for the mean relaxation energy λ, where the two are within twofold. A capture is inverted if it releases more than the final charge's relaxation energy. Light's energies are vertical ones, between the level and that band's edge. They're given where they lie in the gap and both charges keep the carrier on the defect, and don't show that it glows. A width is at half height, for a Gaussian. It takes one vibration along the line for all those in the cell, and so is narrower than they would give wherever soft and stiff ones both take part. A cross-section is for direct capture by many phonons alone, into one final structure, and is the coefficient over √(3kT/m), with the density-of-states mass. It leaves out capture through excited or hydrogen-like states, other vibrations, Auger capture and light, so a real one can be far larger. The carrier is taken to be in its band, though many oxides trap holes by themselves. A host's atom between the sites, with an empty site beside it, has sometimes just swung aside by about 1 Å, with its bonds whole. A small v is a vacancy.", "notes_with_values_in_HSE06_unless_they_name_another_method": ["Some of these results are doubtful; see the notes after them."], "band_gap_eV": {"HSE06": 5.71, "DD-r²SCAN": 6.71, "HISS": 6.65, "r²SCAN": 4.44}, "level_above_valence_band_eV": {"HSE06": 3.37, "DD-r²SCAN": 3.84, "HISS": 3.96, "r²SCAN": 2.58}, "distance_between_the_minima_u½Å": {"HSE06": 2.26, "DD-r²SCAN": 2.23, "HISS": 2.29, "r²SCAN": 2.17}, "longest_move_of_an_atom_Å": {"HSE06": 0.17, "DD-r²SCAN": 0.17, "HISS": 0.17, "r²SCAN": 0.16}, "part_of_each_relaxation_energy_from_ions_beyond_the_cell_eV": 0.29, "states": [{"charge": 4, "net_spin_μB": 1, "structure_in_HSE06": "One N lies between the sites, with 2 O at 1.34 Å and 4 Sc at 2.42 to 2.81 Å. A 4-fold site of O is empty, 1.98 Å from the N.", "relaxation_energy_eV": {"HSE06": 1.17, "DD-r²SCAN": 1.2, "HISS": 1.26, "r²SCAN": 1.08}, "phonon_energy_meV": {"HSE06": 38, "DD-r²SCAN": 39, "HISS": 39, "r²SCAN": 37}, "Huang_Rhys_factor": {"HSE06": 27.0, "DD-r²SCAN": 27.0, "HISS": 28.0, "r²SCAN": 25.0}}, {"charge": 3, "net_spin_μB": 2, "structure_in_HSE06": "One N lies between the sites, with 2 O at 1.33 to 1.35 Å and 4 Sc at 2.34 to 2.85 Å. A 4-fold site of O is empty, 2.08 Å from the N.", "relaxation_energy_eV": {"HSE06": 1.15, "DD-r²SCAN": 1.19, "HISS": 1.24, "r²SCAN": 1.04}, "phonon_energy_meV": {"HSE06": 39, "DD-r²SCAN": 40, "HISS": 40, "r²SCAN": 38}, "Huang_Rhys_factor": {"HSE06": 25.0, "DD-r²SCAN": 26.0, "HISS": 27.0, "r²SCAN": 23.0}}], "electron_capture": {"reaction": "N_O(+4) + e⁻ → N_O(+3)", "centre": "attractive", "energy_released_eV": {"HSE06": 2.34, "DD-r²SCAN": 2.87, "HISS": 2.7, "r²SCAN": 1.86}, "barrier_rests_on_an_extended_curve_in": "HSE06, DD-r²SCAN, HISS and r²SCAN", "Marcus's_barrier_eV": {"HSE06": 0.3, "DD-r²SCAN": 0.58, "HISS": 0.42, "r²SCAN": 0.15}, "emitted_light_eV": {"HSE06": 1.19, "DD-r²SCAN": 1.68, "HISS": 1.46, "r²SCAN": 0.82}, "its_width_at_0_K_eV": {"HSE06": 0.54, "DD-r²SCAN": 0.56, "HISS": 0.57, "r²SCAN": 0.51}, "absorbed_light_that_frees_the_carrier_eV": {"HSE06": 3.51, "DD-r²SCAN": 4.07, "HISS": 3.95, "r²SCAN": 2.94}, "doubts_on_the_cross_section": "An attractive centre often captures much faster through its hydrogen-like states.", "direct_multiphonon_cross_section_at_300_K_cm²": {"HSE06": 4.1e-17, "DD-r²SCAN": 7.6e-20, "HISS": 2.5e-18, "r²SCAN": 2.1e-15}, "its_range_among_the_hybrids_in_decades": 2.7, "in_HSE06": {"coupling_eV_per_u½Å": 0.016, "coupling_taken_at": "N_O(+3)", "Sommerfeld_factor_at_300_K": 43.0, "coefficient_at_300_K_cm³_per_s": 4.6e-10, "cross_section_cm²": {"150 K": 2.4e-17, "450 K": 1e-16}, "its_activation_energy_near_300_K_eV": 0.05}}, "hole_capture": {"reaction": "N_O(+3) + h⁺ → N_O(+4)", "centre": "repulsive", "energy_released_eV": {"HSE06": 3.37, "DD-r²SCAN": 3.84, "HISS": 3.96, "r²SCAN": 2.58}, "Marcus's_barrier_eV": {"HSE06": 1.05, "DD-r²SCAN": 1.46, "HISS": 1.47, "r²SCAN": 0.54}, "emitted_light_eV": {"HSE06": 2.2, "DD-r²SCAN": 2.64, "HISS": 2.7, "r²SCAN": 1.5}, "its_width_at_0_K_eV": {"HSE06": 0.57, "DD-r²SCAN": 0.58, "HISS": 0.59, "r²SCAN": 0.55}, "absorbed_light_that_frees_the_carrier_eV": {"HSE06": 4.52, "DD-r²SCAN": 5.03, "HISS": 5.19, "r²SCAN": 3.61}, "doubts_on_the_cross_section": "A point charge overstates the repulsion of so heavy or weakly screened a carrier.", "direct_multiphonon_cross_section_at_300_K_cm²": {"HSE06": "under 1e-24", "DD-r²SCAN": "under 1e-24", "HISS": "under 1e-24", "r²SCAN": "under 1e-24"}, "in_HSE06": {"coupling_eV_per_u½Å": 0.0077, "coupling_taken_at": "N_O(+4)", "Sommerfeld_factor_at_300_K": 3.5e-07}}, "agreement_between_methods": {"the_level_lies": {"in the gap's upper half": "HSE06, DD-r²SCAN, HISS and r²SCAN"}, "the_lower_barrier_on_the_curves_is": {"the electron's": "HSE06, DD-r²SCAN, HISS and r²SCAN"}, "the_electron's_capture_is": {"inverted": "HSE06, DD-r²SCAN, HISS and r²SCAN"}, "the_hole's_capture_is": {"inverted": "HSE06, DD-r²SCAN, HISS and r²SCAN"}, "range_of_λ_among_the_hybrids_as_percent_of_its_mean": 7}, "atoms_in_HSE06": {"orbital_that_takes_the_carrier": "By Löwdin's projections at x = 0.5 and one k-point, which can make like atoms differ, it has 32% on Sc4 (mostly d), 20% on Sc1 (mostly d), 12% on Sc2 (mostly d) and 11% on Sc3 (mostly d), and 2% on the half of the atoms that is furthest from the defect.", "bonds_and_near_distances_that_change_most_Å_from_+4_to_+3": ["Sc3–O2 2.311 → 2.448", "Sc8–O3 2.277 → 2.157", "Sc9–O7 2.302 → 2.210", "Sc4–O8 1.970 → 2.050", "Sc6–O2 2.611 → 2.534", "Sc7–O3 2.234 → 2.157"], "columns": "atom | place at x = 0, in Å from the defect's middle | move to x = 1, in Å | moments at x = 0 and 1, in μB | Bader charges likewise", "nearest_atoms": ["N1 | 0.53 -0.39 -0.74 | 0.08 0.02 -0.08 | 0.56 0.59 | 0.11 0.09", "O1 | 0.09 -1.49 -1.36 | 0.01 0.01 -0.02 | 0.17 0.17 | -0.87 -0.87", "O2 | 1.61 0.06 -1.39 | 0.12 -0.08 -0.08 | 0.15 0.16 | -0.88 -0.89", "Sc1 | -1.83 -1.23 -0.16 | 0.04 0.10 0.06 | 0.01 0.19 | 2.08 2.03", "Sc2 | 0.99 -0.85 1.99 | -0.07 0.04 -0.02 | 0.01 0.15 | 2.12 2.09", "Sc3 | 1.00 1.91 -0.15 | -0.11 -0.07 0.03 | 0.01 0.13 | 2.11 2.07", "Sc4 | -1.35 1.86 2.49 | 0.04 -0.11 -0.10 | 0.00 0.28 | 2.11 1.73", "O3 | -0.15 0.34 3.22 | 0.05 -0.03 0.15 | 0.00 0.03 | -1.45 -1.46", "O4 | -0.46 -2.11 1.17 | 0.01 -0.06 -0.02 | 0.00 0.02 | -1.45 -1.46", "Sc5 | 0.89 -0.79 -3.30 | 0.01 -0.01 -0.03 | 0.01 0.01 | 2.11 2.11", "O6 | 2.12 0.72 1.16 | 0.00 0.00 -0.01 | 0.01 0.02 | -1.44 -1.44", "O7 | -2.58 0.40 -1.01 | -0.05 0.01 -0.08 | 0.00 0.02 | -1.43 -1.44", "Sc6 | 3.06 1.76 -2.75 | -0.01 -0.01 0.03 | 0.00 0.01 | 2.14 2.14", "O8 | -0.51 3.01 3.85 | 0.00 -0.02 -0.04 | 0.00 0.01 | -1.40 -1.41", "Sc7 | -1.61 -0.44 4.71 | 0.02 0.01 0.02 | 0.00 0.01 | 2.16 2.15", "Sc8 | 0.91 1.68 4.74 | -0.03 -0.01 0.00 | 0.00 0.01 | 2.16 2.16", "Sc9 | -4.08 -0.77 -2.31 | 0.02 0.00 0.01 | 0.00 0.00 | 2.15 2.15"]}, "curves_in_HSE06": {"columns": "x | Q in u½Å | the cell's energy in eV above its own minimum, of N_O(+4) | of N_O(+3). Brackets mark a point that the curve leaves out, as one charge's electrons are changing their state there or before it, and a dash one that wasn't obtained.", "points": ["-1.73 | -3.91 | 2.602 | –", "-1.27 | -2.87 | 1.401 | –", "-0.83 | -1.88 | 0.599 | (2.332)", "-0.40 | -0.90 | 0.139 | 1.592", "0.00 | 0.00 | 0.000 | 0.860", "0.25 | 0.57 | 0.055 | 0.496", "0.50 | 1.13 | 0.221 | 0.225", "0.75 | 1.70 | 0.498 | 0.057", "1.00 | 2.26 | 0.888 | 0.000", "1.39 | 3.15 | 1.729 | 0.147", "1.79 | 4.05 | 2.868 | 0.608", "2.19 | 4.96 | 4.307 | 1.406", "2.61 | 5.90 | 6.103 | 2.605"]}, "host_crystal": {"primitive_cell_Å": ["4.9169 4.9169 4.9169", "4.9169 -4.9169 -4.9169", "-4.9169 4.9169 -4.9169"], "supercell_matrix": [[1, 2, 1], [-2, -1, -1], [-1, 0, 1]], "nearest_image_Å": 13.9, "means_over_directions_in_r²SCAN": {"optical_permittivity": 4.26, "static_permittivity": 15.6, "mean_longitudinal_optical_phonon_meV": 87}, "masses_of_one_band_and_valley_in_HSE06": {"electron": {"density_of_states": 1.1, "harmonic_mean": 1.1}, "hole": {"density_of_states": 6.8, "harmonic_mean": 1.6}}}, "notes_on_the_results": {"notes_with_values_in_HSE06_unless_they_name_another_method": ["In N_O(+4), N has left its site.", "This N_O(+3) lies 1.92 eV above the lowest that was found at that charge, and so is metastable. The level between the two charges' lowest states is at 1.45 eV from the valence band's edge.", "In N_O(+3), N has left its site.", "N_O(+3) is never the lowest charge (a negative U), by at least 0.15 eV: +4 and +2 are equal at 1.30 eV from the valence band's edge.", "At its own structure N_O(+3) has a lower electronic state than the one whose values are given: by 0.11 eV in r²SCAN (net spin 1 μB).", "At the other charge's structure N_O(+3) has a lower electronic state than the one whose values are given: by 1.26 eV in HSE06 (net spin 0 μB), 1.34 eV in HISS (net spin 0 μB) and 1.23 eV in r²SCAN (net spin 0 μB)."]}, "run_times": ["HSE06 relaxation and search for lower electronic states in our DFT code, 4 runs (160 atoms): 26 to 51 s each on one H100.", "HSE06 in our DFT code: both charges' relaxations, the points of both curves, and the searches for lower electronic states (160 atoms): 217 s on one H100.", "HSE06 relaxation of the perfect supercell, and band edges in the primitive cell, in our DFT code (160 atoms): 14 s on one H100.", "HSE06 electron–phonon couplings with the band edges in our DFT code (160 atoms): 196 s on one H100.", "DD-r²SCAN in our DFT code: both charges' relaxations, the points of both curves, and the searches for lower electronic states (160 atoms): 363 s on one H100.", "DD-r²SCAN relaxation of the perfect supercell, and band edges in the primitive cell, in our DFT code (160 atoms): 17 s on one H100.", "HISS in our DFT code: both charges' relaxations, the points of both curves, and the searches for lower electronic states (160 atoms): 312 s on one H100.", "HISS relaxation of the perfect supercell, and band edges in the primitive cell, in our DFT code (160 atoms): 27 s on one H100.", "r²SCAN in our DFT code: both charges' relaxations, the points of both curves, and the searches for lower electronic states (160 atoms): 1,333 s on 32 vCPUs (Intel Xeon 6975P-C).", "r²SCAN relaxation of the perfect supercell, and band edges in the primitive cell, in our DFT code (160 atoms): 42 s on 32 vCPUs (AMD EPYC)."]}